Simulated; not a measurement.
{"formula": "Sr2Tc2Si2C", "space_group": "C2/m", "property": "Bader charges", "method": {"name": "r²SCAN, with Bader's analysis of the density", "program": "our DFT code", "known_error": "In our tests on over 100 crystals, our DFT code's and VASP's mean charges of an element differed by 0.01 e in the median, and by about 0.3 e at most, in perchlorates, where our DFT code's match a calculation with all the electrons."}, "notes": ["A Bader charge is not an oxidation state: in a salt it's usually smaller, and in an alloy it also counts how the atoms share the space.", "Our own script averages the atoms' charges, and gives any maximum of the density on a bond between two like atoms of a non-metal or metalloid to those atoms.", "Electrons between the atoms, as in an electride, count as an atom's unless the density has a maximum there."], "structure": {"cell": {"a": 11.406, "b": 4.201, "c": 7.514, "beta": 127.53}, "sites": [["Sr", "4i", 0.4366, 0, 0.6914], ["Tc", "4i", 0.1944, 0, 0.0813], ["Si", "4i", 0.1864, 0, 0.7543], ["C", "2a", 0, 0, 0]], "relaxed_in": "r²SCAN", "starting_structure": "a calculated one from the Alexandria database"}, "values": {"mean_charges_e": {"Sr": 1.4, "Tc": -0.3, "Si": -0.49, "C": -1.21}, "mean_basin_volumes_Å3": {"Sr": 18.9, "Tc": 20.8, "Si": 24.0, "C": 15.4}}, "ground_state": {"method": "r²SCAN", "program": "our DFT code", "energy_above_hull_meV_per_atom": 0, "magnetic_order": "none"}, "run_times": {"this_property": ["Our DFT code, r²SCAN single point with Bader charges (7 atoms, 672 k-points): 9 s on 16 vCPUs (Intel Xeon)."]}}